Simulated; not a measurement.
{"formula": "TlCr3Se5", "space_group": "C2/m", "property": "magnetic ordering temperature, exchange couplings and magnons", "method": {"name": "r²SCAN fit to collinear orders' energies, with a classical Monte Carlo", "program": "The DFT code and UppASD 6.0.2", "known_error": "On insulators in our tests, it came within a quarter of the measured ordering temperature for 8 of 17, and was mostly too high."}, "notes": ["These values belong to the calculated collinear order, which may well not be the real one, and another order would have others.", "The couplings are from the energies of collinear orders, with the relaxed crystal held. 22 runs were made, in cells of up to 36 atoms. The k-meshes have 24 to 60 points.", "The Curie–Weiss temperature is much rougher than an ordering temperature, and can have the wrong sign where couplings compete.", "A coupling's neighbours are the number of such pairs that an atom of its first site has, on average.", "The model lacks the coupling between spins two steps apart along a row of neighbours that repeats every 3.69 Å. Where other fits of ours had such a coupling, it made 23 of 149 otherwise stable orders unstable, so a spiral isn't ruled out for the crystal.", "With the same couplings, quantum spins S would have mean-field and Curie–Weiss temperatures (S + 1)/S times as large as these classical ones.", "For Cr, Mn, Fe and Ni, r²SCAN's couplings are about 1.2 to 2.2 times too strong (judging by Alaei et al., arXiv:2504.15764). Classical spins order too low, which partly hides that in the temperature.", "An element's sites are numbered as they come in the structure.", "The values leave out spin–orbit coupling.", "The remaining notes are on the crystal's structure and ground state.", "With spin–orbit coupling a gap in r²SCAN is usually too narrow, so it needn't be nearer the real one than the gap without.", "r²SCAN can choose the wrong magnetic order, or give one to a crystal that really has none."], "caution": "Some of these results are doubtful; see the notes after them.", "structure": {"cell": {"a": 20.288, "b": 3.691, "c": 12.793, "beta": 122.93}, "sites": [["Tl", "4i", 0.2396, 0, 0.3201], ["Cr", "2a", 0, 0, 0], ["Cr", "2c", 0, 0, 0.5], ["Cr", "4i", 0.3371, 0, 0.1124], ["Cr", "4i", 0.4862, 0, 0.73], ["Se", "4i", 0.0762, 0, 0.8948], ["Se", "4i", 0.0923, 0, 0.4193], ["Se", "4i", 0.2447, 0, 0.8818], ["Se", "4i", 0.4178, 0, 0.8451], ["Se", "4i", 0.4225, 0, 0.3498]], "relaxed_in": "r²SCAN", "starting_structure": "a calculated one from the Materials Project"}, "values": {"mean_field_temperature_K": 303, "curie_weiss_temperature_K": 187, "model_keeps_the_order": true, "magnon_bandwidth_meV": 82, "spin_wave_stiffness_meV_Å2": 65, "exchange_stiffness_pJ_per_m": 0.39, "mean_spins_with_what_they_induce_μB": {"Cr1": 3.0, "Cr2": 3.0, "Cr3": 3.0, "Cr4": 3.0}, "chief_couplings": [{"pair": "Cr3–Cr4", "distance_Å": 3.01, "neighbours": 1, "spins": "opposed", "J_meV": -17.7}, {"pair": "Cr2–Cr4", "distance_Å": 3.61, "neighbours": 4, "spins": "parallel", "J_meV": 7.2}, {"pair": "Cr3–Cr3", "distance_Å": 3.62, "neighbours": 2, "spins": "parallel", "J_meV": 15.5}, {"pair": "Cr3–Cr3", "distance_Å": 3.69, "neighbours": 2, "spins": "parallel", "J_meV": 18.8}, {"pair": "Cr4–Cr4", "distance_Å": 3.69, "neighbours": 2, "spins": "parallel", "J_meV": 17.0}, {"pair": "Cr4–Cr4", "distance_Å": 6.21, "neighbours": 1, "spins": "parallel", "J_meV": -5.7}, {"pair": "Cr1–Cr4", "distance_Å": 3.79, "neighbours": 4, "spins": "parallel", "J_meV": 12.1}, {"pair": "Cr1–Cr3", "distance_Å": 4.64, "neighbours": 4, "spins": "opposed", "J_meV": 1.4}, {"pair": "Cr1–Cr3", "distance_Å": 6.18, "neighbours": 2, "spins": "opposed", "J_meV": 2.3}, {"pair": "Cr1–Cr2", "distance_Å": 6.4, "neighbours": 2, "spins": "parallel", "J_meV": -2.0}]}, "measured": ["Measured on TlCr3Se5 (phase not stated): Curie-Weiss temperature -156 K (powder, magnetic susceptibility)."], "ground_state": {"method": "r²SCAN", "program": "dft", "energy_above_hull_meV_per_atom": 0, "magnetic_order": "ferrimagnetic", "kind_of_order_is_decided_in_this_method": false}, "notes_on_the_results": {"notes": ["They are fitted to E = −Σ J e·e over pairs of unit vectors, so a positive J favours parallel spins. There are 16 couplings, out to 6.6 Å, which take in those of longer bonds. Of the couplings, 6 are too small to tell from none, and taken as none. The fit has no separate term for 3 bonds within that reach. The fit misses the energies by 0.75 meV per spin, where those energies span 50 meV per spin. With only 8 of the couplings it misses by 1.6, so the others may be standing in for something else, and the results are rough.", "All of one atom's couplings add up to: Cr1 +33.8, Cr2 +24.6, Cr3 +81.2, Cr4 +84.5 meV. In such a sum each counts as positive where it favours this order. In the model, parallel spins lie 8.3 meV per spin above this order, with the structure held.", "In the model this order is stable against every small turn, so no spiral, canting or other order lies lower.", "In one direction its order has next to no stiffness, since its layers or chains are hardly coupled or since couplings cancel, and a lone layer or chain of such spins never quite orders. So the Monte Carlo's figure is only an estimate: the temperature at which the order spreads across the finite sample that was simulated, or across one of its layers. Whether and where the real crystal orders would depend on its anisotropy and on quantum fluctuations, which are left out. In a ferrimagnet the Curie–Weiss temperature describes only the susceptibility far above the transition, and says little about the transition itself.", "The magnons are from linear spin-wave theory without anisotropy. Their stiffness is the geometric mean of three principal values that run from 13 to 410 meV Å².", "The remaining notes are on the crystal's structure and ground state.", "The magnetic order is undecided, since the lowest states are too close to rank with confidence.", "The gap depends on the order: in r²SCAN and on the same k-points, another state, with a net moment of 9.0 μB per formula unit, has a gap that is 0.39 eV narrower.", "The ground state's band edges weren't searched for again with spin–orbit coupling, so its gap with that may be too wide.", "Without a U, the gap in r²SCAN of a compound with moments on an open d shell can be several times too narrow."]}, "run_times": {"this_property": ["r²SCAN single point, 22 runs (spin-polarised): from 16 s (18 atoms, 60 k-points) to 92 s (36 atoms, 24 k-points) on 16 vCPUs (AMD EPYC), summing to 13 min.", "UppASD, classical Heisenberg Monte Carlo temperature scan with the model's ground state and spin waves (6 spins and 25 couplings per cell, supercells of some thousands of spins): 21 s on 16 vCPUs (Intel Xeon).", "Together these used 3.5 vCPU-hours."]}}